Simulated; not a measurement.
{"formula": "InSbS3", "space_group": "Pnma", "property": "surface energy and band edges", "of": {"face": "(1 0 2)", "termination": "S, with InSbS at 0.57 Å beneath it as cut"}, "method": {"name": "r²SCAN+rVV10 on a slab, with HSE06 for the band edges that are marked so", "program": "dft", "known_error": "In our tests on ten faces, ionisation energies were on average 0.4 eV off in HSE06 and 0.8 in r²SCAN, and up to 1.1 and 1.7 too low (MgO), and seven faces' affinities 0.3 and 0.4 eV off on average, and up to 0.9 and 1.2; the surface energy is untested."}, "notes": ["The band edges are the crystal's own, and leave out the face's states in the gap.", "Layers, chains or molecules can stay where the learned potential left them, with forces under the limit, so the outer atoms' moves are unsure.", "The slab is bare and stoichiometric. A learned potential (PET-OMat) chose its cut and starting positions, from which r²SCAN+rVV10 relaxed it, with its middle held. A reconstruction may have been missed.", "The values leave out spin–orbit coupling.", "The remaining notes are on the crystal's structure and ground state.", "The gap in r²SCAN+rVV10 is typically 20 to 30% too narrow, by our tests."], "caution": "The crystal's structure or ground state is in some doubt; see the notes after the results.", "structure": {"cell": {"a": 9.325, "b": 3.824, "c": 13.277}, "sites": [["In", "4c", 0.1526, 0.25, 0.0438], ["Sb", "4c", 0.0268, 0.25, 0.6505], ["S", "4c", 0.001, 0.25, 0.8833], ["S", "4c", 0.1587, 0.25, 0.484], ["S", "4c", 0.3095, 0.25, 0.2082]], "relaxed_in": "r²SCAN+rVV10", "starting_structure": "a calculated one from the Materials Project", "slab": {"atoms": 60, "thickness_A": 16.2, "surface_cell": {"a": 3.82, "b": 22.89, "gamma": 90.0}}}, "values": {"surface_energy_J_per_m2": 0.37, "ionisation_energy_eV": 6.27, "electron_affinity_eV": 4.61, "ionisation_energy_hse06_eV": 6.53, "electron_affinity_hse06_eV": 4.4, "gap_at_face_eV": 1.4, "filled_surface_states_above_valence_top_eV": 0.11, "empty_surface_states_below_conduction_bottom_eV": 0.15, "tensile_surface_stress_averaged_over_directions_N_per_m": 0.2, "outer_atoms_move_out_from_slab_middle_A": {"S": -0.08}}, "ground_state": {"method": "r²SCAN+rVV10", "program": "dft", "energy_above_hull_meV_per_atom": 0, "magnetic_order": "none"}, "notes_on_the_results": {"notes": ["The cut breaks 2.3 In–S (2.56 Å) bonds per nm², besides 6.9 Sb–S (3.10 to 3.14 Å) contacts, for the two new faces together.", "The remaining notes are on the crystal's structure and ground state.", "Learned potentials relaxed some other structures of this formula and put them higher, and DFT didn't calculate them, so one may still be lower."]}, "run_times": {"this_property": ["The learned potential PET-OMat, first guess at the structure, which DFT may not use (20 atoms): 9 s on 4 vCPUs (Intel Xeon).", "The learned potential PET-OMat, screening and relaxations of candidate slabs, 3 runs (at most 128 atoms): from 57 s (1 face) to 6.2 min (13 faces) on 16 vCPUs, summing to 8.8 min.", "r²SCAN+rVV10 relaxation in a fixed cell, 6 runs (cell with vacuum): from 76 s (20 atoms, 10 k-points, 9 steps) to 5.3 min (60 atoms, 12 k-points, 6 steps) on 16 vCPUs, summing to 19 min.", "r²SCAN+rVV10 single point, 4 runs (20 atoms): from 15 s (30 k-points) to 35 s (18 k-points, cell with vacuum) on 4 vCPUs (AMD EPYC), summing to 86 s.", "r²SCAN+rVV10 single point, 8 runs: from 8 s (20 atoms, 80 k-points) to 2.0 min (60 atoms, 16 k-points, cell with vacuum) on 16 vCPUs, summing to 5.6 min.", "r²SCAN+rVV10 single point with band energies, 3 runs (cell with vacuum): from 70 s (40 atoms, 18 k-points, bands at 21 k-points) to 2.4 min (60 atoms, 16 k-points, bands at 21 k-points) on 16 vCPUs (AMD EPYC), summing to 5.1 min.", "r²SCAN+rVV10 single point with band energies, 2 runs (20 atoms, 24 k-points, bands at 1 k-point): 14 s each on 4 vCPUs (AMD EPYC).", "HSE06 single point with band energies (20 atoms, 24 k-points, bands at 3 k-points): 4.6 min on 16 vCPUs (AMD EPYC).", "HSE06 single point, 3 runs (cell with vacuum): from 2.5 min (20 atoms, 8 k-points) to 19 min (40 atoms, 4 k-points) on 16 vCPUs, summing to 30 min.", "Together these used 20 vCPU-hours.", "These runs were for 3 cuts of its faces together."]}}